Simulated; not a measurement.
{"formula": "Sr4Sn4O11", "space_group": "Pm", "property": "lattice thermal conductivity", "of": {"temperature_K": 300}, "method": {"name": "harmonic phonons by finite displacements in r²SCAN", "program": "Our DFT code for the forces and phonopy 4.13 for the interpolation, with our own scripts for the force constants and sums", "known_error": "In our tests of r²SCAN, 11 of 136 crystals with a measured structure had an imaginary mode, and in 7 crystals whose lowest mode was at 20i to 73i cm⁻¹, VASP's lay within 9 cm⁻¹ of it."}, "notes": ["Wavevectors q are in the reciprocal axes of the conventional cell.", "The values leave out spin–orbit coupling.", "The remaining notes are on the crystal's structure and ground state.", "The gap of an oxide of Zn, Cd, In or tetravalent Sn in r²SCAN is often half the real one."], "caution": "Some of these results are doubtful; see the notes after them.", "structure": {"cell": {"a": 5.796, "b": 7.876, "c": 5.824, "beta": 90.27}, "sites": [["Sr", "1a", 0, 0, 0], ["Sr", "1a", 0.4947, 0, 0.5038], ["Sr", "1b", 0.5007, 0.5, 0.5618], ["Sr", "1b", 0.9846, 0.5, 0.0569], ["Sn", "2c", 0.4938, 0.2506, 0.0311], ["Sn", "2c", 0.997, 0.26, 0.5311], ["O", "1a", 0.5684, 0, 0.0539], ["O", "1a", 0.9301, 0, 0.5417], ["O", "1b", 0.4169, 0.5, 0.0055], ["O", "2c", 0.2144, 0.2208, 0.2479], ["O", "2c", 0.2789, 0.213, 0.7504], ["O", "2c", 0.7117, 0.2925, 0.3091], ["O", "2c", 0.772, 0.2866, 0.8119]], "relaxed_in": "r²SCAN", "starting_structure": "a calculated one from the Open Quantum Materials Database"}, "values": {"conductivity_W_per_m_K": null}, "ground_state": {"method": "r²SCAN", "program": "our DFT code", "energy_above_hull_meV_per_atom": 84, "magnetic_order": "none"}, "notes_on_the_results": {"notes": ["No conductivity was calculated, since the Boltzmann equation needs every phonon to be real.", "There are imaginary modes at 1 of the 8 wavevectors that were calculated. The lowest calculated mode is 53i cm⁻¹ at q = (1/2, 0, 1/2). It has 79% of its kinetic energy on Sn and 17% on O, and moves the atoms mostly along b. Sn moves furthest. So the crystal would distort at 0 K, unless zero-point motion prevents it. Heat can make such a structure stable, which harmonic phonons can't show."]}, "run_times": {"this_property": ["Our DFT code, r²SCAN single point, 277 runs: from 14 s (19 atoms, 256 k-points) to 3.9 min (38 atoms, 128 k-points) on 16 vCPUs, summing to 4.1 h.", "Our DFT code, r²SCAN DFPT permittivity and Born charges with their ground state (19 atoms, 96 k-points, further k-points of its own for the field's response): 77 s on 16 vCPUs (AMD EPYC).", "phonopy, phonon spectrum and thermal properties from given force constants (19 atoms): 5 s on 4 vCPUs (AMD EPYC).", "phonopy, phonon density of states from given force constants (19 atoms): 3 s on 4 vCPUs (AMD EPYC).", "Together these used 66 vCPU-hours."]}}